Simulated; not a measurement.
{"formula": "BaTeSe", "space_group": "Amm2", "property": "relaxed structure and formation energy", "method": {"name": "r²SCAN+rVV10", "program": "dft"}, "notes": ["A learned potential took the relaxation's first steps, and DFT finished it. No distortion of lower symmetry was looked for, except any that an order of spins or orbitals brings, so the crystal may be unstable against one.", "The values with spin–orbit coupling rest on a further run, with no atom moved. All the others leave it out.", "The hull is built from a list of measured and predicted phases of these elements, in the same method. Most of those were relaxed by a learned potential and then loosely by DFT, which in a few left the potential's cell as it was.", "The states at the Fermi level are averaged over about 0.1 eV.", "A label such as Ba1 counts that element's sites, in the structure's order.", "The formation energy is relative to bcc Ba, trigonal Te and trigonal Se.", "Our list of phases has no other structure of this formula, so none was compared."], "structure": {"cell": {"a": 4.275, "b": 5.595, "c": 16.948}, "sites": [["Ba", "2a", 0, 0, 0], ["Ba", "2a", 0, 0, 0.2929], ["Te", "2b", 0.5, 0, 0.469], ["Te", "2b", 0.5, 0, 0.653], ["Se", "2b", 0.5, 0, 0.1467], ["Se", "2b", 0.5, 0, 0.8131]], "relaxed_in": "r²SCAN+rVV10", "before_relaxation": {"source": "a calculated one from the Alexandria database", "space_group": "Amm2", "cell": {"a": 4.361, "b": 5.604, "c": 17.374}, "sites": [["Ba", "2a", 0, 0, 0], ["Ba", "2a", 0, 0, 0.2889], ["Te", "2b", 0.5, 0, 0.4623], ["Te", "2b", 0.5, 0, 0.6476], ["Se", "2b", 0.5, 0, 0.1424], ["Se", "2b", 0.5, 0, 0.804]]}}, "values": {"formation_energy_eV_per_atom": -1.493, "energy_above_hull_meV_per_atom": 103, "cohesive_energy_eV_per_atom": 3.97, "band_gap_eV": 0.0, "states_at_fermi_level_per_eV_per_atom": 0.21, "unenhanced_sommerfeld_coefficient_mJ_per_K2_per_mol_of_atoms": 0.49, "density_g_per_cm3": 5.64, "volume_Å3_per_atom": 33.78, "magnetic_order": "none", "formation_energy_with_spin_orbit_eV_per_atom": -1.49, "band_gap_with_spin_orbit_eV": 0.0, "states_at_fermi_level_with_spin_orbit_per_eV_per_atom": 0.22, "dimensions_of_bonding": 3, "is_polar": true, "nearest_neighbours_Å": {"Te–Se": 2.71, "Te–Te": 3.12, "Ba–Se": 3.27}, "neighbours": {"Ba1": "4 Se (2 at 3.28 and 2 at 3.82 Å) and 4 Te at 3.56 Å [BaSe₄Te₄ cube; 4 more Te at 4.37 Å]", "Ba2": "6 Se (2 at 3.27 and 4 at 3.54 Å) and 2 Te at 3.67 Å [BaSe₆Te₂ cube; 4 more Te at 4.24 Å]", "Te1": "1 Te at 3.12 Å and 6 Ba (4 at 3.56 and 2 at 3.67 Å)", "Te2": "3 Se (1 at 2.71 and 2 at 2.80 Å) and 1 Te at 3.12 Å", "Se1": "2 Te at 2.80 Å (176° apart) and 4 Ba (2 at 3.27 and 2 at 3.28 Å)", "Se2": "1 Te at 2.71 Å and 6 Ba (4 at 3.54 and 2 at 3.82 Å)"}, "lowest_mixture_of_other_formulas": [{"formula": "BaSe", "space_group": "Fm-3m", "share_of_atoms": 0.667, "formation_energy_eV_per_atom": -2.395, "structure_is_from": "the Materials Project"}, {"formula": "Te", "share_of_atoms": 0.333}], "energy_above_that_mixture_meV_per_atom": 103}, "notes_on_the_results": {"notes": ["Through its 4 Se, Ba1 shares edges with 5 Ba, and corners with 6 Ba (Ba–Se–Ba 115 to 180°) and 6 Te. Through its 6 Se, Ba2 shares faces with 2 Ba, edges with 5 Ba and 4 Te, and corners with 10 Ba (Ba–Se–Ba 115 to 180°). Through its 3 Se, Te2 shares edges with 4 Ba, and corners with 6 Ba and 2 Te (Te–Se–Te 176°).", "No moments survive from a start with parallel spins. The first, coarse run had moments, which died in the relaxation.", "Its electrons could fill whole bands, but these overlap the next by at least 1.13 eV."], "on_the_method": {"known_error": "On compounds with a large volume per atom in our tests, it missed measured formation enthalpies by 0.06 eV per atom and volumes by 1.7% on average. Its competing phases and elements may have used any of our builds. Put on one zero, their energies agreed within 0.13 meV per atom in nine of ten, but about one magnetic run in fifty ended in another state."}}, "run_times": {"relaxation_and_ground_state": ["The learned potential PET-MAD, first guess at the structure, which DFT may not use (6 atoms): 14 s on 4 vCPUs (AMD EPYC).", "r²SCAN+rVV10 single point, 4 runs (6 atoms): from 22 s (48 k-points, spin-polarised) to 43 s (432 k-points) on 4 vCPUs (Intel Xeon), summing to 2.0 min.", "r²SCAN+rVV10 relaxation, 3 runs (6 atoms): from 22 s to 33 s (both of those: 224 k-points, spin-polarised, 6 steps) on 16 vCPUs (Intel Xeon), summing to 87 s.", "r²SCAN+rVV10 single point with band energies (6 atoms, 240 k-points, bands at 182 k-points): 12 s on 16 vCPUs (Intel Xeon).", "r²SCAN+rVV10 single point with density of states (6 atoms, 96 k-points, 768-point k-mesh for the density of states): 9 s on 16 vCPUs (Intel Xeon).", "r²SCAN+rVV10+SOC single point with density of states (6 atoms, 96 k-points, 768-point k-mesh for the density of states): 34 s on 16 vCPUs (Intel Xeon).", "Together these used 47 vCPU-minutes."]}}